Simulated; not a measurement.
{"formula": "Ni2RhS4", "space_group": "Imma", "property": "magnetocrystalline anisotropy and orbital moments", "method": {"name": "r²SCAN with spin–orbit coupling, in the projected form, by second variation, summed by tetrahedra, without the spins' canting", "program": "dft", "known_error": "On 20 ferromagnetic metals in our tests, given their measured structures and orders, it had the measured easy direction for 16 and the anisotropy constant within a factor of two for 10, but another order can reverse its sign. r²SCAN has no unique form for spins that can tilt. On 60 random magnets with small cells, in the DFT code but with smearing, older PAW data and coarser k-meshes, the spin–orbit part in its multicollinear form, which we trust less, differed from the projected form's by a median of 21%, and had the other sign for 6."}, "notes": ["The anisotropy is for 0 K, and includes the dipolar energy. We haven't tested the orbital moments against measurements.", "The remaining notes are on the crystal's structure and ground state.", "Without a U, r²SCAN can turn an insulating sulfide or selenide with moments into a metal, as r²SCAN did GaV₄S₈ in our tests, though most such metals had no gap in HSE06 either."], "caution": "The crystal's structure or ground state is in some doubt; see the notes after the results.", "structure": {"cell": {"a": 6.721, "b": 6.784, "c": 9.537}, "sites": [["Ni", "4c", 0.25, 0.25, 0.25], ["Ni", "4e", 0, 0.25, 0.6252], ["Rh", "4a", 0, 0, 0], ["S", "8h", 0, 0.0159, 0.2471], ["S", "8i", 0.2404, 0.25, 0.0108]], "relaxed_in": "r²SCAN", "starting_structure": "a calculated one from the Materials Project"}, "values": {"anisotropy_constant_MJ_per_m3": 0.0032, "anisotropy_energy_meV_per_magnetic_atom": 0.0011, "easy_axis": "b", "hard_axis": "c", "direction_is_clear_of_the_k_point_error": false, "orbital_moments_μB": {"spins along b": {"Ni1": 0.022, "Ni2": 0.039, "Rh": 0.003}, "spins along a": {"Ni1": 0.022, "Ni2": 0.033, "Rh": 0.003}}}, "ground_state": {"method": "r²SCAN", "program": "dft", "energy_above_hull_meV_per_atom": 0, "magnetic_order": "ferrimagnetic", "kind_of_order_is_decided_in_this_method": false}, "notes_on_the_results": {"notes": ["In the calculated order, spins are parallel out to 3.36 Å, and opposed in all of the Ni1–Ni2 pairs at 3.96 Å and in none of the Ni2–Ni2 pairs at 4.12 Å. An element's sites are numbered as they come in the structure. The real crystal's pattern can be another.", "Spin–orbit coupling is added to the collinear state by second variation. In r²SCAN the spin moments within atomic spheres are Ni1 −0.42, Ni2 0.44, Rh 0.05, S2 0.03 μB.", "The easiest direction comes out as b. Spins along a cost 0.0011 meV per magnetic atom more, and along c, the hardest, 0.0169. The barrier between the first two is K = 0.0032 MJ/m³, to within about 0.0144 from the k-points and how they are summed. K is too near its error, so which direction is easier isn't settled.", "In meV per magnetic atom, the energy along a less that along b is made of +0.0097 from spin–orbit coupling in second variation with smearing, −0.0080 from removing the smearing and −0.0005 from the dipolar fields between the atoms (without a sample's shape). Half the change in each element's spin–orbit energy is Ni +0.0072, Rh +0.0014, S +0.0010. That splits what two elements cause together equally between them, and would add up to the first part if second order were exact. The shares leave out what removing the smearing adds, so they are at best a rough guide to which element causes the anisotropy.", "Orbital moments are means over a site's atoms, projected on orthogonalised (Löwdin) atomic orbitals, in second variation, and positive where parallel to the atom's spin.", "The dipolar part is summed over the spin density of the run without spin–orbit coupling. It leaves out each atom's field on itself, taking an atom to be all the points that lie nearest to it.", "In its projected form, r²SCAN sees the spin density only along the direction that is being tested, so a tilt of the spins away from that direction has no exchange field. Symmetry lets the spins cant when they lie along some of these directions. The projected form leaves out the energy of that canting, which can exceed the whole anisotropy, and reverse its sign.", "The finest k-mesh has 1,536 points. The directions' energies are summed on it by tetrahedra, which have no smearing but converge more slowly with the k-mesh. The density, the spin and orbital moments and the elements' shares have a Gaussian smearing of 0.1 eV. The PAW data and the cutoff, of 528 eV, are the defaults of the DFT code.", "The remaining notes are on the crystal's structure and ground state.", "DFT often gives a metal weak moments that the real one lacks, so this one's may not be real."]}, "run_times": {"this_property": ["r²SCAN single point (14 atoms, 192 k-points, spin-polarised): 46 s on 4 vCPUs (Intel Xeon).", "NumPy and SciPy, dipolar sum over the spin density: 12 s on 4 vCPUs (Intel Xeon).", "r²SCAN single point with force-theorem magnetic anisotropy, continued from the converged state (14 atoms, 192 k-points, 1,536-point k-mesh for the non-self-consistent bands, spin-polarised): 5.2 min on 4 vCPUs (Intel Xeon).", "Together these used 25 vCPU-minutes."]}}